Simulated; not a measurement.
{"step": "O–H → H on another O, sought towards the channel's middle, in a cell of charge +1", "site": "one of the stack's own O atoms", "place": "1.2 Å into the amorphous InGaZnO₄ from interface 2, amorphous InGaZnO₄ over amorphous SiO₂", "stack": "amorphous SiO₂ on amorphous InGaZnO₄", "series": ["a proton's hop in amorphous InGaZnO₄, towards the channel's middle, in a stack of amorphous SiO₂ on amorphous InGaZnO₄, by its depth at interface 2, amorphous InGaZnO₄ over amorphous SiO₂"], "model": "The clean cell has 245 atoms and is 11.0 × 11.0 Å in the plane. It repeats 14 Å of amorphous InGaZnO₄ and 12 Å of amorphous SiO₂, with no vacuum. The periodic stack has 14 Å of amorphous InGaZnO₄ and 12 Å of amorphous SiO₂, with two abrupt interfaces and no hydrogen. Both glasses were melted and quenched together, with walls to keep their cations from mixing, on the learned potential NEP89, and then annealed on the learned potential PET-MAD, while a restraint kept the layers from polarising along the normal. This one was chosen from 8 that r²SCAN relaxed, by their energies, gaps, built-in fields and odd coordinations. r²SCAN aged it by keeping whichever of 644 local disturbances lowered it, and relaxed its atoms and its period at a fixed area. The disorder of so small a cell leaves a built-in field of about 0.6 V/nm in the amorphous SiO₂, in r²SCAN. It is one model of many possible local structures.", "method": "Plane-wave PAW DFT in our DFT code, with waves that fade out about a cutoff of 510 eV and end at 561, the one k-point (¼, ¼, ¼) and 0.01 eV of Gaussian smearing. A model of springs sketched routes for this step, with its possible partners and the sides from which they meet. A learned potential followed those, and proposed 3 routes. The meta-GGA r²SCAN took a single point at each one's top, and relaxed the ends of each, with all atoms free in a fixed lattice. It ran a climbing-image nudged elastic band of five inner images on 1 of them. The screened hybrid HSE06 then relaxed that route's ends and band again. The values in the double range-separated hybrid HISS are single points on HSE06's structures. A charge's periodic images are removed by this study's own solution of Komsa and Pasquarello's model for layered dielectrics. A band edge is the bulk's in the same functional, lined up by the potential in its layer. Every functional's start, top and end were solved with a search for lower electronic states. This is one step at one site of one model, and another mechanism can be lower. The energies have no vibrations, tunnelling or temperature.", "known_errors": "Against 10 measured activation energies of H₂'s reaction with dangling bonds and of the H's loss, with zero-point terms, HSE06 was 0.35 eV off on average (16% of their size). That missed our marks, but beat predicting no change between like cases. The others' mean misses were: HISS 0.36 eV (17%), r²SCAN 0.39 eV (18%). At the Si and Ge of a channel, its barriers counted from H₂ in the gas were on average 0.33 eV too low (21%), and its energies to free an H atom 0.48 eV too high (18%). Some of the measured barriers count from H₂ dissolved in the oxide, which could move that first error by 0.1 eV (6%) either way. Those are all in Si, SiGe, SiC or SiO₂, and no other material's, passivant's or step's energy was checked. In 162 cases drawn at random, a wider search from another seed found a top over 0.1 eV lower in r²SCAN for 11, by up to 1.05 eV (65% of its barrier). In 124 cases, VASP's r²SCAN barrier on the same structures differed by 0.01 eV on average (0.9%).", "notes": ["The two paths differ in whether In34–O103 and Zn49–O61 change, so some of the functionals' spread may come from that."], "conventions": "The reaction energy is the end's less the start's. Each is this route's own local minimum, with the reactants or the products side by side, and their lowest form can lie well under it. Atoms keep their numbers in the clean stack, but for added ones and the site's own H, which follow those, and z runs across the layers. Each near atom is given in one periodic image, so a bond may cross the cell's edge. An IAO charge is an atom's charge in our DFT code's intrinsic atomic orbitals. This thin cell's gap is wider than the bulk's, so it can hold a carrier on atoms that it would leave in a thick layer.", "bonds_in_HSE06": {"broken": ["In34–O103", "Zn45–O106", "Zn54–O61", "O92–H246"], "formed": ["Zn49–O61", "Zn51–O103", "Zn54–O108", "O106–H246"]}, "barrier_eV": {"HSE06": 0.1, "HISS": 0.21, "r²SCAN": 0.07}, "reverse_barrier_eV": {"HSE06": 0.38, "HISS": 0.44, "r²SCAN": 0.33}, "reaction_energy_eV": {"HSE06": -0.28, "HISS": -0.23, "r²SCAN": -0.26}, "agreement_of_the_functionals": {"spread_of_the_barrier": "0.14 eV, or 140% of HSE06's barrier", "all_give_the_reaction_energy_one_sign": true}, "paths": {"HSE06": {"distance_along_it_angstrom": [0.0, 0.4, 0.88, 1.35, 1.73, 2.18, 2.56], "uncorrected_energy_eV": [0.0, 0.02, 0.04, 0.04, 0.11, -0.21, -0.27], "lengths_angstrom": {"In34–O103": [2.36, 2.37, 2.38, 2.45, 2.51, 2.59, 2.67], "Zn45–O106": [2.18, 2.27, 2.57, 2.9, 3.14, 3.12, 2.98], "Zn49–O61": [2.58, 2.44, 2.32, 2.28, 2.27, 2.27, 2.28], "Zn51–O103": [2.9, 2.83, 2.75, 2.54, 2.36, 2.24, 2.2], "Zn54–O61": [2.18, 2.34, 2.62, 2.7, 2.71, 2.7, 2.66], "Zn54–O108": [2.85, 2.58, 2.27, 2.2, 2.19, 2.19, 2.2], "O92–H246": [0.97, 0.97, 0.98, 1.01, 1.15, 1.64, 1.82], "O106–H246": [2.38, 2.26, 1.99, 1.71, 1.32, 1.0, 0.98]}}, "r²SCAN": {"distance_along_it_angstrom": [0.0, 0.43, 0.76, 1.13, 1.53, 1.94, 2.33], "uncorrected_energy_eV": [0.0, 0.01, 0.03, 0.02, 0.08, -0.19, -0.25], "lengths_angstrom": {"Zn45–O106": [2.18, 2.3, 2.56, 2.84, 3.11, 3.11, 2.95], "Zn51–O103": [2.81, 2.71, 2.6, 2.48, 2.32, 2.22, 2.2], "Zn54–O61": [2.2, 2.42, 2.52, 2.64, 2.66, 2.66, 2.62], "Zn54–O108": [2.76, 2.45, 2.34, 2.22, 2.2, 2.2, 2.22], "O92–H246": [0.98, 0.98, 0.99, 1.01, 1.16, 1.61, 1.8], "O106–H246": [2.34, 2.2, 1.97, 1.74, 1.33, 1.02, 0.99]}}}, "hydrogen's_vibrations_in_r²SCAN": {"moving_atoms_with_all_others_held": ["H246"], "harmonic_modes_per_cm": {"start": [714, 939, 3453], "top": ["304i", 1354, 1416], "end": [944, 1071, 3139]}, "zero_point_energy_to_add_eV": {"barrier": {"H": -0.145, "D": -0.102}, "reverse_barrier": {"H": -0.148, "D": -0.105}, "reaction_energy": {"H": 0.003, "D": 0.002}}}, "rates": {"about": "Estimates as (kT/h) exp(−barrier/kT), with any zero-point term above, and with no entropy or tunnelling. They are for atoms that already lie as at that end, so the supply of a reactant isn't in them. A barrier under 0.15 eV has none, nor has a path with no top between its ends, or an end that is held or that lies over a dip. The isotope ratio is from the harmonic partition functions of the modes above. An error of 0.1 eV is a factor of 18 at 125 °C, and of 6 at 400 °C.", "reverse at 125 °C": {"log10_per_second": {"HSE06": 10.0, "HISS": 9.2, "r²SCAN": 10.6}, "spread_in_decades": 1.4, "rate_over_that_with_D_for_every_moving_H": 3.7}, "reverse at 400 °C": {"log10_per_second": {"HSE06": 11.4, "HISS": 11.0, "r²SCAN": 11.8}, "spread_in_decades": 0.8, "rate_over_that_with_D_for_every_moving_H": 2.3}}, "electrons_in_HSE06": {"gap of amorphous InGaZnO₄, eV": 2.62, "start": {"iao_charges": {"H246": 0.37, "O92": -0.75, "O106": -1.37}}, "top": {"iao_charges": {"H246": 0.34, "O92": -0.78, "O106": -1.23}}, "end": {"iao_charges": {"H246": 0.36, "O92": -0.85, "O106": -1.1}}}, "ends_in_HSE06": {"start": [{"atom": "H246", "bonds_angstrom": {"O92": 0.97}}, {"atom": "O92", "bonds_angstrom": {"H246": 0.97, "In39": 2.203, "In23": 2.322, "In34": 2.421}, "bond_angles_degrees": [92.7, 94.1, 102.7, 115.8, 116.4, 135.9]}, {"atom": "O106", "bonds_angstrom": {"Zn57": 1.972, "Zn51": 1.977, "Zn60": 1.98, "Zn45": 2.181}, "bond_angles_degrees": [86.8, 90.1, 101.8, 114.7, 120.4, 141.6]}], "end": [{"atom": "H246", "bonds_angstrom": {"O106": 0.983}}, {"atom": "O92", "bonds_angstrom": {"In39": 2.117, "In34": 2.156, "In23": 2.163}, "bond_angles_degrees": [96.3, 117.3, 133.2]}, {"atom": "O106", "bonds_angstrom": {"H246": 0.983, "Zn57": 2.041, "Zn51": 2.083, "Zn60": 2.221}, "bond_angles_degrees": [88.6, 91.9, 93.9, 108.6, 117.4, 148.1]}]}, "near_atoms_in_HSE06_angstrom": {"start": {"H246": [0.25, 0.05, -0.18], "O92": [0.63, -0.31, -1.0], "O106": [-0.91, 0.51, 1.85], "Zn51": [-1.53, 1.81, 0.5], "In39": [-0.74, -1.98, -1.46], "Zn60": [0.75, -0.25, 2.63], "O98": [2.1, 0.91, 1.35], "In23": [2.83, -0.11, -0.28], "O88": [0.93, -2.03, 1.67], "Zn57": [-2.44, -0.66, 1.43], "O117": [-1.77, -2.26, 0.34], "O180": [-1.69, -0.34, -2.4], "In34": [0.07, 0.86, -3.04], "O187": [-0.04, 3.13, 0.2], "Zn47": [1.29, 2.65, 1.62], "O185": [1.52, 2.22, -2.08], "O103": [-1.28, 2.64, -2.27], "O201": [-3.4, 0.85, 0.6], "O228": [0.8, -3.12, -2.37], "O199": [1.43, -0.69, -3.72], "O75": [3.49, -1.63, -1.36], "O225": [-0.04, 3.17, 2.95], "Zn45": [-1.11, 1.65, 3.7], "O62": [0.12, 0.32, 4.65], "O140": [-3.37, 1.38, 3.43], "Zn54": [-0.4, -1.01, 6.11], "O108": [-3.08, -1.24, 5.16], "O61": [0.21, -1.48, 8.14], "Zn49": [-1.27, -3.53, 7.57]}, "top, those over 0.1 Å from the start": {"H246": [0.0, 0.0, 0.0], "O106": [-0.7, 0.32, 1.07], "Zn51": [-1.52, 1.87, 0.19], "Zn60": [0.75, -0.18, 2.5], "In23": [2.7, -0.13, -0.29], "Zn57": [-2.43, -0.66, 1.24], "In34": [0.1, 0.77, -2.95], "O187": [0.03, 3.27, 0.2], "O103": [-1.37, 2.59, -2.06], "O225": [-0.15, 3.06, 2.86], "Zn45": [-1.17, 1.77, 3.81], "O62": [0.09, 0.34, 4.47], "O140": [-3.16, 1.36, 3.34], "Zn54": [-0.77, -1.02, 5.75], "O108": [-2.85, -1.2, 5.09], "O61": [0.1, -1.65, 8.24], "Zn49": [-1.18, -3.41, 7.6]}, "end, those over 0.1 Å from the start": {"H246": [-0.2, 0.07, 0.48], "O92": [0.61, -0.29, -1.11], "O106": [-0.77, 0.4, 1.21], "Zn51": [-1.63, 1.9, 0.05], "In23": [2.63, -0.12, -0.33], "Zn57": [-2.5, -0.68, 1.22], "In34": [0.18, 0.72, -2.96], "O187": [0.0, 3.24, 0.2], "O103": [-1.43, 2.63, -2.02], "O199": [1.55, -0.75, -3.77], "O225": [-0.14, 3.09, 2.88], "Zn45": [-1.16, 1.78, 3.81], "O62": [0.1, 0.35, 4.5], "O140": [-3.15, 1.34, 3.32], "Zn54": [-0.77, -1.03, 5.78], "O108": [-2.85, -1.19, 5.09], "O61": [0.1, -1.64, 8.23], "Zn49": [-1.19, -3.42, 7.61]}}, "run_times": ["r²SCAN relaxation in our DFT code (245 atoms): 102 s on 16 vCPUs (AMD EPYC).", "r²SCAN single point with a search for lower states in our DFT code, 4 runs (245 to 246 atoms): 120 to 161 s each on 16 vCPUs (AMD EPYC).", "sketches of the reaction's routes from a model of springs: 6 s on 2 vCPUs (AMD EPYC).", "searches for saddles and their ends with a learned potential, and not DFT (246 atoms): 25 s on one shared H100.", "r²SCAN single point in our DFT code, 3 runs (246 atoms): 31 to 37 s each on 16 vCPUs (AMD EPYC).", "r²SCAN relaxation of a reaction's end in our DFT code, 6 runs (246 atoms): 65 to 145 s each on 16 vCPUs (AMD EPYC).", "r²SCAN elastic band in our DFT code (246 atoms): 604 s on 16 vCPUs (AMD EPYC).", "HSE06 relaxation in our DFT code (245 atoms): 22 s on one H200.", "HSE06 single point with a search for lower states in our DFT code, 2 runs (245 to 246 atoms): 38 to 39 s each on one H200.", "HSE06 relaxation of a reaction's end in our DFT code, 2 runs (246 atoms): 19 to 25 s each on one H200.", "HSE06 elastic band in our DFT code (246 atoms): 89 s on one H200.", "HSE06 single point with a search for lower states in our DFT code, 2 runs (246 atoms): 37 to 38 s each on one H100.", "HISS single point with a search for lower states in our DFT code, 4 runs (245 to 246 atoms): 50 to 65 s each on one H200.", "r²SCAN displacements of hydrogen in our DFT code, 3 runs (246 atoms): 133 to 167 s each on 16 vCPUs (AMD EPYC)."]}